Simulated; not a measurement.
{"formula": "CsTl2HgCl5", "space_group": "I4/mcm", "property": "electric field gradients and quadrupole couplings", "method": {"name": "r²SCAN+rVV10", "program": "dft", "known_error": "These runs use's own PAW data, which differ from the ground state's."}, "notes": ["The gradients are for atoms at rest. Vzz is the tensor's principal value of largest size. A coupling is the size of eQVzz/h, for the isotope's tabulated quadrupole moment Q (Stone, IAEA, INDC(NDS)-0833, 2021). A site's number counts its element's sites in the structure's order.", "Spin–orbit coupling is left out, which can move the gradients at and beside Tl and Hg. In our tests it moved some heavy elements' by next to nothing, and Bi's in Bi₂Se₃ by over half.", "We haven't compared a gradient at Tl and Hg with measurement, so the known error doesn't cover it.", "The remaining notes are on the crystal's structure and ground state.", "Without spin–orbit coupling, the gap in r²SCAN+rVV10 of a halide of Tl or Pb is typically about 10% too narrow."], "structure": {"cell": {"a": 8.417, "c": 15.176}, "sites": [["Cs", "4a", 0, 0, 0.25], ["Tl", "8h", 0.1564, 0.6564, 0], ["Hg", "4b", 0, 0.5, 0.25], ["Cl", "4c", 0, 0, 0], ["Cl", "16l", 0.1616, 0.6616, 0.3556]], "relaxed_in": "r²SCAN+rVV10", "starting_structure": "a calculated one from the Alexandria database"}, "values": {"sites": {"Cs": {"Vzz_1e21_V_per_m2": -1.72, "asymmetry": 0.0, "isotope": "133Cs", "quadrupole_coupling_size_MHz": 0.142, "highest_NQR_line_MHz": 0.031}, "Tl": {"Vzz_1e21_V_per_m2": -7.95, "asymmetry": 0.48}, "Hg": {"Vzz_1e21_V_per_m2": -8.45, "asymmetry": 0.0, "Vzz_axis": "along c", "isotope": "201Hg", "quadrupole_coupling_size_MHz": 79.1, "highest_NQR_line_MHz": 39.6}, "Cl1": {"Vzz_1e21_V_per_m2": -3.59, "asymmetry": 0.0, "isotope": "35Cl", "quadrupole_coupling_size_MHz": 7.09, "highest_NQR_line_MHz": 3.54}, "Cl2": {"Vzz_1e21_V_per_m2": 15.1, "asymmetry": 0.09, "isotope": "35Cl", "quadrupole_coupling_size_MHz": 29.8, "highest_NQR_line_MHz": 14.9}}}, "ground_state": {"method": "r²SCAN+rVV10", "program": "dft", "energy_above_hull_meV_per_atom": 9, "magnetic_order": "none"}, "run_times": {"this_property": ["r²SCAN+rVV10 single point with electric field gradients (18 atoms, 75 k-points): 16 s on 4 vCPUs (Intel Xeon)."]}}